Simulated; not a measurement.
{"formula": "HfNb3", "space_group": "Immm", "property": "electric field gradients and quadrupole couplings", "method": {"name": "r²SCAN", "program": "dft", "known_error": "In our tests on 74 crystals, 83 quadrupole couplings of various elements lay typically 10% from the measured ones, and within 25% four times in five, though small ones can be far off."}, "notes": ["The gradients are for atoms at rest. Vzz is the tensor's principal value of largest size. A coupling is the size of eQVzz/h, for the isotope's tabulated quadrupole moment Q (Stone, IAEA, INDC(NDS)-0833, 2021). A site's number counts its element's sites in the structure's order.", "Spin–orbit coupling is left out, which can move the gradients at and beside Hf. In our tests it moved some heavy elements' by next to nothing, and Bi's in Bi₂Se₃ by over half."], "caution": "Some of these results are doubtful; see the notes after them.", "structure": {"cell": {"a": 3.356, "b": 4.861, "c": 9.3}, "sites": [["Hf", "2a", 0, 0, 0], ["Nb", "2c", 0.5, 0.5, 0], ["Nb", "4j", 0.5, 0, 0.2638]], "relaxed_in": "r²SCAN", "starting_structure": "a calculated one, made by putting other elements into a structure from the Materials Project or the Crystallography Open Database and relaxing it with the learned potential PET-OMat"}, "values": {"sites": {"Hf": {"Vzz_1e21_V_per_m2": -3.52, "asymmetry": 0.11, "isotope": "177Hf", "quadrupole_coupling_size_MHz": 287, "highest_NQR_line_MHz": 61.3}, "Nb1": {"Vzz_1e21_V_per_m2": 2.14, "asymmetry": 0.5, "Vzz_axis": "along c", "isotope": "93Nb", "quadrupole_coupling_size_MHz": 16.5, "highest_NQR_line_MHz": 2.7}, "Nb2": {"Vzz_1e21_V_per_m2": 4.2, "asymmetry": 0.62, "Vzz_axis": "along c", "isotope": "93Nb", "quadrupole_coupling_size_MHz": 32.5, "highest_NQR_line_MHz": 5.25}}}, "ground_state": {"method": "r²SCAN", "program": "dft", "energy_above_hull_meV_per_atom": 45, "magnetic_order": "none"}, "notes_on_the_results": {"notes": ["By Löwdin's projections, Nb1's d orbitals hold 4.48 electrons, and dxy + dx²−y² − (dxz + dyz)/2 − dz² is −0.11, with z along the axis of Vzz; Nb2's d orbitals hold 4.35 electrons, and dxy + dx²−y² − (dxz + dyz)/2 − dz² is −0.05, with z along the axis of Vzz. These counts move charge from anions to cations, so they compare only between sites with like neighbours, and to about 0.03 electron. A positive imbalance makes Vzz more positive, but uneven p orbitals, which aren't counted, often outweigh it.", "At Hf, a coarser mesh of k-points may change the gradient by up to a quarter, or by 0.04 × 10²¹ V/m² where it is small."]}, "run_times": {"this_property": ["r²SCAN single point with electric field gradients, 2 runs (4 atoms): 14 s (5,184 k-points) and 30 s (13,824 k-points) on 16 vCPUs (AMD EPYC).", "r²SCAN single point (4 atoms, 2,880 k-points): 27 s on 4 vCPUs (AMD EPYC).", "Together these used 14 vCPU-minutes."]}}